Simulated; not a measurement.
{"formula": "HfSnO4", "space_group": "I-4m2", "property": "large polarons", "method": {"name": "r²SCAN, by Fröhlich's model and Feynman's solution of it, from the band masses, the Born charges and the vibrations at Γ", "program": "dft", "known_error": "In our tests on six simple semiconductors and halides, the electrons' coupling lay within 20% of the value that follows from measurements in five (listed by Devreese, arXiv:cond-mat/0004497) and was half of it in CuCl (whose measured phonon we took from memory), and holes, edges of d or f bands and compounds of Pb, Bi or Po weren't tested."}, "notes": ["Spin–orbit coupling is left out. Where an edge is made of the levels of Hf or Sn, other than s levels, it can change that carrier's mass severalfold, and the other values change with the mass.", "Masses are in electron masses, at the polar phonons' energy from each band edge, and α is the Fröhlich coupling. The model leaves out short-range forces, which can trap a carrier whatever its α.", "Here k is in the reciprocal vectors of the cell that is given.", "The remaining notes are on the crystal's structure and ground state.", "The gap in r²SCAN is typically 20 to 30% too narrow, by our tests."], "values": {"electron_frohlich_coupling": 1.44, "electron_polaron_binding_meV": 117, "electron_polaron_mass_m_e": 0.59, "hole_frohlich_coupling": 3.58, "hole_polaron_binding_meV": 299, "hole_polaron_mass_m_e": 9.7, "mean_longitudinal_polar_phonon_meV": 80}, "structure": {"cell": {"a": 3.962, "c": 10.615}, "sites": [["Hf", "2a", 0, 0, 0], ["Sn", "2c", 0, 0.5, 0.25], ["O", "4e", 0, 0, 0.202], ["O", "4f", 0, 0.5, 0.0521]], "relaxed_in": "r²SCAN", "starting_structure": "a calculated one from the Alexandria database"}, "ground_state": {"method": "r²SCAN", "program": "dft", "energy_above_hull_meV_per_atom": 75, "magnetic_order": "none"}, "notes_on_the_results": {"notes": ["ε∞ is 3.81 and ε₀ is 10.1, and 1/ε∞ − 1/ε₀, as a mean over directions, is 0.163. The longitudinal polar modes that screen most lie between 50 and 94 meV.", "Electrons, at Γ: the conductivity mass is 0.45, and α uses ⟨√m⟩² = 0.44. Summed over the polar modes, α is 1.44, and with a mean phonon of 79 meV the length √(ħ/2mω) is 10.4 Å. The polaron is bound by 117 meV, and its mass is 0.59.", "Holes, at the zone-boundary point k = (0.5, 0.5, 0.5): the conductivity mass is 4.3, and α uses ⟨√m⟩² = 2.7. Summed over the polar modes, α is 3.58, and with a mean phonon of 80 meV the length √(ħ/2mω) is 4.2 Å. The polaron is bound by 299 meV, and its mass is 9.7. So heavy a carrier, with so short a length, may really be a small polaron, which this model doesn't describe. Another valley at the zone-boundary point k = (0, 0, 1), 0.13 eV further from the gap, is left out.", "Each band within 0.12 eV of an edge is calculated out to 0.4 Å⁻¹ from it, and interpolated smoothly between the calculated directions. The conductivity mass is from the carriers' mean squared speed in those bands, by Boltzmann's weights. Their kT is set to two fifths of the phonons' energy, so that a parabolic band's current would be carried at that energy.", "For the coupling and the range of masses, a band is taken as a parabola in each direction, which understates α and the polaron's mass where it flattens further out. Where it doesn't reach the phonons' energy, the parabola is fitted where it comes nearest to that, and is rough. In the coupling, a split-off band counts by its Boltzmann factor at 300 K, or is left out if it's over 0.04 eV away and flat in some direction. A polaron's mass is the conductivity mass times the factor that Feynman's whole solution gives for the ellipsoid that best fits its band.", "The remaining notes are on the crystal's structure and ground state.", "Another structure of this formula, one from Alexandria in space group I4_1md, lies 26 meV per atom below the crystal."]}, "run_times": {"this_property": ["r²SCAN DFPT Γ-point phonons, permittivity and Born charges with their ground state (6 atoms, 128 k-points, further k-points of its own for the field's response): 40 s on 4 vCPUs (AMD EPYC).", "r²SCAN single point with band energies, 5 runs (6 atoms, 128 k-points): from 3 s to 9 s (both of those: bands at 3 k-points) on 4 vCPUs (AMD EPYC), summing to 33 s.", "Together these used 4.9 vCPU-minutes."]}}